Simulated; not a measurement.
{"formula": "Ca5P4", "space_group": "Cmce", "property": "refractive index and optical absorption", "method": {"name": "r²SCAN by independent particles, moved to HSE06's gap, without excitons, local fields, phonons or spin–orbit coupling", "program": "dft", "known_error": "In our tests on 54 crystals with direct gaps over 1.2 eV, it missed the refractive index measured below the gap by 3% on average, while Abbe numbers were about a quarter too high, and absorption near the edge was often only half the measured."}, "notes": ["Local fields, which are strong in a molecule or a molecular ion, would lower the index most along its bonds, and can halve the birefringence.", "The onsets share the error of HSE06's gap. In our tests on 150 semiconductors to which it gave 1 to 4 eV, HSE06 missed the measured gap by 0.3 eV on average, and was up to about 1 eV too narrow in ionic ones.", "Coordinates of k are in the reciprocal axes of the conventional cell."], "caution": "Some of these results are doubtful; see the notes after them.", "values": {"refractive_index_at_long_wavelengths": 2.78, "electronic_permittivity": 7.7, "refractive_index_at_589_nm": 3.16, "refractive_index_at_589_nm_by_polarisation": {"along a": 3.16, "along b": 3.11, "along c": 3.22}, "birefringence_at_long_wavelengths": 0.047, "birefringence_at_589_nm": 0.108, "abbe_number": null, "onset_of_direct_absorption_at_1_per_μm_eV": 1.81, "onset_above_band_gap_eV": 0.52, "onset_of_direct_absorption_at_10_per_μm_eV": 2.8, "direct_absorption_at_589_nm_per_μm": 2.5, "efficiency_of_an_ideal_solar_cell_0.5_μm_thick_by_direct_absorption_percent": 17.1}, "structure": {"cell": {"a": 14.908, "b": 7.499, "c": 7.533}, "sites": [["Ca", "4a", 0, 0, 0], ["Ca", "16g", 0.147, 0.1688, 0.3364], ["P", "8d", 0.1962, 0, 0], ["P", "8f", 0, 0.1076, 0.6073]], "relaxed_in": "r²SCAN", "starting_structure": "a calculated one from the Open Quantum Materials Database"}, "ground_state": {"method": "r²SCAN", "program": "dft", "energy_above_hull_meV_per_atom": 0, "magnetic_order": "none"}, "notes_on_the_results": {"notes": ["Every transition is moved up by 0.45 eV, which makes the least direct gap 1.74 eV, as in HSE06. The band gap in HSE06 is 1.29 eV, and without phonons nothing is absorbed between the two.", "The transition across r²SCAN's least direct gap, at a point near k = (0, 0.23, 0.22), is forbidden or nearly so: its Kane energy 2|p|²/m is under 0.01 eV. The first transition at that point whose mean Kane energy is 1 eV or more lies 1.17 eV higher.", "The polarisations' onsets lie close together: their spread, from where one reaches 1 per μm to where all do, is 0.05 eV.", "Up to 9 eV, the mean ε₂, smoothed by 0.1 eV, has a peak of 16 at 4.5 eV.", "Light of 589 nm lies above the direct gap, so the index there is the real part of a complex one, which we haven't tested and which can change fast with the wavelength. The mean index rises by 0.2734 from 656 to 486 nm, for an Abbe number of 7.9, which doesn't count, since the crystal absorbs at or near those wavelengths.", "Sunlight (AM1.5G) offers 36.0 mA/cm² above the band gap of 1.29 eV, of which a film 500 nm thick on a mirror, with no reflection at its front, absorbs 19.0 by direct transitions. With only the radiative loss of a perfect absorber with that gap, a film's efficiency would be 17.1%. With so indirect a gap a real film also absorbs with a phonon's help, as silicon does, and could be far more efficient.", "The remaining notes are on the crystal's structure and ground state.", "At its size, the gap in r²SCAN is typically 20 to 40% too narrow, by our tests, and can be under half the real one."]}, "run_times": {"this_property": ["HSE06 single point with band energies (18 atoms, 36 k-points, bands at 6 k-points): 35 s on 16 vCPUs (AMD EPYC).", "r²SCAN single point with independent-particle optics (18 atoms, 90 k-points, 198 bands, k·p interpolation between the k-points): 2.0 min on 4 vCPUs (AMD EPYC).", "r²SCAN single point with independent-particle optics (18 atoms, 90 k-points, 1 k-point for the optics, 77 empty bands): 37 s on 4 vCPUs (AMD EPYC).", "Together these used 20 vCPU-minutes."]}}